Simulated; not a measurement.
{"material": "amorphous SiO₂/largely crystalline HfO₂ with an oxide layer of 75% Ba and 25% Dy", "family": "dipole layers between amorphous silica and largely crystalline hafnia", "design": {"dopant": "Ba", "codopant": "Dy", "share": 25}, "added_cations_1e14_per_cm2": {"Ba": 5.44, "Dy": 1.81}, "method": "Learned potentials made this structure. NEP89 quenched the two films, and PET-MAD relaxed them, and then, with every mass set to 25 u, melted the middle of the stack at 5000 K, held it at 3200 K for 4.5 ps, cooled it to 1400 K in 9 ps and then to 100 K, and relaxed it. r²SCAN in our DFT code at 500 eV (PAW, Γ point, dipole correction) then relaxed it for up to 12 steps, towards 0.12 eV/Å. Atoms tagged 0 stayed where the potentials put them, and those tagged 2 moved as one body. The undoped stacks' and crystalline oxides' values were calculated beforehand in our DFT code, with the same PAW files. A threshold shift is the vacuum step of a blank, which is the same stack with a layer of HfO₂, less this stack's. The learned potential is poor for open 4f shells, so it melted Y in place of Dy, and only the DFT relaxation tells the two apart. There Dy is trivalent, with its 4f electrons held in the core, so their levels are left out of the gap.", "check_against_measurements": "This method missed its check: for six elements, differences between mean shifts were 0.32 V off, where 0.25 was allowed and predicting no change gives 0.44. That supports a large change's direction, and not its size. The other quantities are unchecked. No measured shift was compared for Ba. Measured with Dy alone, in other stacks: about −0.25 V from a 1 nm cap, of which an unknown share reached the interface (Van Elshocht et al., Journal of Vacuum Science and Technology B 27, 209, 2009).", "limits": "There is no silicon channel, gate metal or fixed charge, and the layer was put at the interface by hand. The potentials have no explicit long-range electrostatics. PET-MAD's energies favour large dipoles more than r²SCAN's do, so it probably exaggerates differences between layers. The slab's free faces can set its gap. The melt's height is fixed by an assumed volume for each oxide, which the added thickness mostly repeats.", "note": "This is one small glass. Its step scatters from glass to glass by 0.6 to 1.2 V, depending on the layer, so only the mean of many is a prediction. A state's shares are as our DFT code divides it among the atoms, and another division would give other shares.", "caution": "Some of these results are doubtful; see the notes after them.", "zero_of_the_shifts": "The blank only adds HfO₂ to HfO₂, which should shift nothing, yet its vacuum step lies 0.26 ± 0.05 V from that of the stack with no layer, for an unknown cause. So the zero of these shifts is unsure by about that much, and those from the blank were mostly more negative than the measured ones.", "threshold_shift_of_all_cells_V": {"mean": -1.202, "standard_error": 0.08, "cells": 128, "mean_from_the_stack_with_no_layer": -0.937}, "r2SCAN": {"vacuum_step_hafnia_less_silica_eV": -1.925, "slab_gap_eV": 3.205, "highest_filled_state_shares": {"O": 0.92, "Si": 0.04, "Hf": 0.0, "Dy": 0.0, "Ba": 0.04}, "lowest_empty_state_shares": {"O": 0.4, "Si": 0.0, "Hf": 0.6, "Dy": 0.0, "Ba": 0.0}, "threshold_shift_V": 0.135, "largest_force_left_eV_per_angstrom": 0.095, "dopants": {"Ba": {"effective_coordination_number": 4.92, "oxygen_bond_angstrom": 2.691, "share_of_its_oxygens_on_Si": 0.65, "share_of_its_oxygens_on_Hf": 0.46}, "Dy": {"effective_coordination_number": 5.88, "oxygen_bond_angstrom": 2.289, "share_of_its_oxygens_on_Si": 0.6, "share_of_its_oxygens_on_Hf": 0.5}}, "Si_O_Si_bridges": 39, "oxygens_on_one_Si": 18, "O_O_bonds": 0}, "structure_from_the_learned_potentials": {"cell_angstrom": [10.5, 10.5, 30.0], "elements": "O O Si O Si O Si O O O O Si O Si O O Si O O O O O O Si O O O O Si O O O Si Si Si O O Si O O Si O Si O O Si Si O O Si O Si Si O Si Si O O O O O O O O O O O Si O O Si Si Hf O O Hf O Hf Hf O O O O O O Hf O Hf O O O O O Hf Hf O Hf Hf O O Hf Hf O O Hf Hf Hf O O Hf O Hf O O O O O O Hf Hf O O O Hf O Hf O O O O O O O O O O O O Hf O O O Hf Hf O Dy O O Ba O Ba Dy Ba O Ba O O O Ba Ba O", "tags": "11100011000100101010111111001111011110100100110001010000101110011011010122222211221222221121222212211121121121211122221212121121112111112112112111111111111111111", "positions_angstrom": [[4.862, 4.345, 9.916], [6.2, 6.64, 12.959], [2.113, 6.69, 11.125], [10.055, 2.446, 9.251], [4.059, 4.326, 6.301], [10.076, 6.903, 8.092], [7.068, 6.573, 11.638], [8.014, 9.322, 12.247], [9.13, 8.247, 6.214], [6.52, 6.773, 8.055], [8.006, 0.011, 6.146], [5.435, 1.846, 11.403], [5.602, 4.932, 6.235], [1.937, 6.441, 5.993], [1.098, 7.414, 10.051], [5.473, 0.71, 6.883], [9.26, 5.771, 14.878], [7.048, 4.171, 8.287], [8.673, 6.984, 11.777], [9.766, 10.467, 7.999], [8.694, 0.626, 10.548], [1.896, 7.336, 14.764], [4.287, 1.275, 10.442], [2.847, 1.418, 9.739], [7.215, 5.153, 10.797], [2.489, 3.006, 9.882], [3.003, 5.303, 5.455], [2.064, 6.485, 7.618], [7.788, 0.362, 11.834], [3.286, 3.539, 18.172], [6.622, 2.685, 10.607], [3.268, 7.63, 11.57], [3.913, 1.186, 6.727], [9.007, 8.483, 11.204], [6.446, 4.098, 9.823], [4.89, 2.524, 12.726], [1.274, 6.048, 12.415], [9.46, 9.825, 6.509], [10.413, 9.281, 11.474], [7.665, 1.368, 8.34], [1.809, 9.397, 6.25], [8.38, 8.316, 9.703], [6.841, 5.403, 7.232], [6.835, 9.361, 8.259], [1.708, 9.995, 13.219], [0.948, 0.059, 11.868], [6.793, 7.977, 9.114], [0.389, 10.054, 5.725], [3.007, 0.001, 6.018], [1.705, 5.9, 14.038], [3.948, 2.685, 6.008], [3.334, 4.32, 9.383], [1.074, 7.456, 8.453], [0.328, 6.162, 5.688], [9.141, 1.09, 9.015], [9.542, 6.713, 6.566], [9.524, 0.246, 14.938], [3.537, 4.511, 7.781], [2.544, 5.432, 10.188], [6.183, 0.407, 11.66], [8.467, 5.012, 13.737], [3.166, 1.264, 8.173], [1.465, 8.93, 7.813], [0.452, 1.538, 12.276], [6.16, 7.565, 10.553], [2.218, 7.992, 5.488], [8.055, 1.38, 13.084], [3.123, 2.192, 17.268], [8.254, 5.712, 6.452], [1.896, 0.348, 10.5], [6.946, 0.243, 7.389], [8.054, 0.867, 14.638], [10.008, 8.806, 24.108], [3.005, 2.308, 22.539], [8.254, 4.712, 24.535], [8.257, 0.898, 23.02], [10.003, 2.31, 22.536], [4.756, 0.898, 23.023], [4.949, 4.894, 18.272], [8.27, 1.137, 20.9], [3.005, 7.556, 22.523], [1.256, 9.95, 24.54], [7.644, 8.524, 19.433], [8.26, 9.954, 24.541], [10.007, 5.029, 22.72], [6.507, 8.807, 24.112], [6.505, 10.283, 22.73], [1.258, 6.144, 23.003], [4.808, 3.572, 20.275], [8.276, 6.38, 20.987], [4.753, 9.954, 24.545], [10.199, 9.15, 19.731], [10.012, 7.556, 22.52], [3.007, 3.562, 24.121], [6.506, 3.565, 24.116], [8.254, 2.268, 24.492], [3.006, 2.57, 20.404], [10.005, 3.563, 24.118], [10.008, 10.283, 22.724], [4.494, 1.904, 16.461], [4.59, 10.204, 19.269], [6.376, 1.067, 16.92], [4.758, 2.266, 24.496], [4.563, 1.051, 20.852], [6.509, 7.198, 20.43], [1.257, 0.897, 23.018], [10.102, 2.65, 20.316], [9.687, 6.152, 18.73], [1.256, 7.508, 24.478], [9.951, 7.252, 20.319], [1.257, 4.706, 24.536], [8.32, 4.656, 18.242], [3.446, 6.251, 18.682], [4.782, 6.19, 20.947], [6.506, 5.03, 22.715], [8.259, 7.514, 24.474], [6.502, 2.309, 22.536], [3.008, 5.027, 22.722], [3.202, 7.307, 20.319], [8.257, 6.147, 23.001], [8.559, 5.32, 16.354], [4.758, 4.711, 24.537], [8.288, 3.658, 20.24], [3.006, 8.805, 24.111], [0.82, 10.09, 17.054], [8.404, 10.332, 19.361], [1.252, 2.263, 24.493], [2.727, 9.083, 19.404], [6.655, 5.966, 18.832], [10.081, 1.104, 18.975], [6.508, 7.56, 22.522], [9.366, 7.421, 15.035], [1.314, 3.644, 20.281], [9.869, 3.402, 18.132], [8.209, 0.129, 17.433], [1.3, 6.623, 20.775], [4.76, 7.513, 24.474], [6.427, 0.856, 19.122], [6.541, 2.55, 20.309], [3.006, 10.281, 22.727], [6.753, 10.48, 15.112], [5.302, 9.889, 17.432], [4.757, 6.146, 23.001], [1.207, 10.303, 18.99], [2.856, 4.818, 14.234], [10.011, 1.522, 16.764], [1.751, 2.254, 16.433], [2.981, 1.131, 18.606], [1.326, 5.22, 17.407], [7.875, 2.125, 15.705], [4.717, 8.836, 12.875], [0.503, 8.996, 14.906], [9.861, 3.683, 11.377], [0.353, 5.227, 14.819], [2.51, 2.352, 13.753], [5.004, 8.596, 20.281], [1.378, 1.081, 20.796], [5.29, 5.464, 16.523], [7.094, 7.865, 16.591], [5.983, 4.41, 14.277], [6.598, 3.302, 18.221]]}, "structure_after_r2SCAN": {"cell_angstrom": [10.5, 10.5, 30.0], "elements": "O O Si O Si O Si O O O O Si O Si O O Si O O O O O O Si O O O O Si O O O Si Si Si O O Si O O Si O Si O O Si Si O O Si O Si Si O Si Si O O O O O O O O O O O Si O O Si Si Hf O O Hf O Hf Hf O O O O O O Hf O Hf O O O O O Hf Hf O Hf Hf O O Hf Hf O O Hf Hf Hf O O Hf O Hf O O O O O O Hf Hf O O O Hf O Hf O O O O O O O O O O O O Hf O O O Hf Hf O Dy O O Ba O Ba Dy Ba O Ba O O O Ba Ba O", "tags": "11100011000100101010111111001111011110100100110001010000101110011011010122222211221222221121222212211121121121211122221212121121112111112112112111111111111111111", "positions_angstrom": [[4.867, 4.292, 9.924], [6.463, 6.595, 13.045], [2.235, 6.683, 11.027], [10.055, 2.446, 9.251], [4.059, 4.326, 6.301], [10.076, 6.903, 8.092], [7.173, 6.508, 11.622], [8.088, 9.215, 12.214], [9.13, 8.247, 6.214], [6.52, 6.773, 8.055], [8.006, 0.011, 6.146], [5.505, 1.682, 11.316], [5.602, 4.932, 6.235], [1.937, 6.441, 5.993], [1.144, 7.412, 10.045], [5.473, 0.71, 6.883], [9.716, 5.502, 14.638], [7.048, 4.171, 8.287], [8.79, 6.882, 11.66], [9.766, 10.467, 7.999], [8.787, 0.461, 10.472], [2.371, 7.145, 14.652], [4.225, 1.152, 10.513], [2.832, 1.353, 9.722], [7.204, 5.042, 10.857], [2.515, 2.95, 9.91], [3.003, 5.303, 5.455], [2.064, 6.485, 7.618], [7.862, 0.237, 11.732], [3.895, 3.129, 17.921], [6.61, 2.575, 10.495], [3.466, 7.569, 11.359], [3.913, 1.186, 6.727], [9.08, 8.406, 11.148], [6.453, 4.038, 9.815], [5.096, 2.289, 12.711], [1.468, 6.076, 12.361], [9.46, 9.825, 6.509], [10.486, 9.177, 11.5], [7.665, 1.368, 8.34], [1.809, 9.397, 6.25], [8.401, 8.29, 9.666], [6.841, 5.403, 7.232], [6.835, 9.361, 8.259], [1.988, 9.862, 13.0], [1.049, -0.044, 11.776], [6.793, 7.977, 9.114], [0.389, 10.054, 5.725], [3.007, 0.001, 6.018], [2.108, 5.755, 13.87], [3.948, 2.685, 6.008], [3.351, 4.262, 9.368], [1.074, 7.456, 8.453], [0.328, 6.162, 5.688], [9.141, 1.09, 9.015], [9.542, 6.713, 6.566], [9.966, 0.023, 14.563], [3.537, 4.511, 7.781], [2.513, 5.367, 10.126], [6.271, 0.248, 11.489], [8.942, 4.757, 13.473], [3.166, 1.264, 8.173], [1.465, 8.93, 7.813], [0.599, 1.438, 12.21], [6.235, 7.498, 10.578], [2.218, 7.992, 5.488], [8.214, 1.297, 12.912], [3.72, 1.821, 16.959], [8.254, 5.712, 6.452], [1.848, 0.237, 10.332], [6.946, 0.243, 7.389], [8.497, 0.665, 14.384], [10.678, 8.38, 23.742], [3.675, 1.883, 22.174], [8.924, 4.287, 24.169], [8.927, 0.473, 22.654], [10.673, 1.885, 22.171], [5.426, 0.473, 22.657], [5.539, 4.499, 18.018], [8.95, 0.717, 20.545], [3.675, 7.13, 22.157], [1.927, 9.525, 24.174], [8.339, 8.106, 19.118], [8.93, 9.529, 24.175], [10.677, 4.603, 22.354], [7.177, 8.382, 23.746], [7.175, 9.857, 22.365], [1.928, 5.718, 22.637], [5.443, 3.151, 19.984], [8.934, 5.955, 20.626], [5.423, 9.528, 24.18], [10.863, 8.742, 19.341], [10.682, 7.131, 22.154], [3.677, 3.136, 23.755], [7.176, 3.139, 23.75], [8.924, 1.843, 24.126], [3.629, 2.155, 20.055], [10.675, 3.137, 23.753], [10.678, 9.857, 22.359], [5.084, 1.567, 16.154], [5.189, 9.791, 18.934], [6.958, 0.79, 16.683], [5.428, 1.841, 24.13], [5.214, 0.638, 20.507], [7.172, 6.802, 20.066], [1.927, 0.472, 22.653], [10.701, 2.24, 19.974], [10.351, 5.724, 18.392], [1.926, 7.082, 24.113], [10.592, 6.857, 19.951], [1.927, 4.281, 24.171], [8.915, 4.303, 17.92], [4.04, 5.856, 18.354], [5.436, 5.78, 20.576], [7.177, 4.604, 22.349], [8.929, 7.088, 24.108], [7.172, 1.884, 22.17], [3.678, 4.601, 22.357], [3.844, 6.921, 19.97], [8.927, 5.722, 22.635], [8.989, 5.03, 16.068], [5.428, 4.285, 24.171], [8.904, 3.251, 19.916], [3.676, 8.379, 23.745], [1.358, 9.754, 16.675], [9.054, 9.92, 18.978], [1.922, 1.838, 24.127], [3.347, 8.68, 19.042], [7.26, 5.564, 18.487], [10.726, 0.723, 18.622], [7.178, 7.134, 22.156], [9.781, 7.146, 14.757], [1.926, 3.214, 19.954], [10.439, 3.026, 17.777], [8.826, -0.2, 17.092], [1.942, 6.228, 20.418], [5.43, 7.088, 24.108], [7.064, 0.423, 18.824], [7.166, 2.127, 19.983], [3.676, 9.856, 22.361], [7.234, 10.252, 14.874], [5.883, 9.535, 17.118], [5.427, 5.72, 22.636], [1.833, 9.917, 18.608], [3.269, 4.676, 13.908], [10.578, 1.195, 16.434], [2.328, 1.94, 16.161], [3.595, 0.723, 18.249], [1.962, 4.808, 17.116], [8.416, 1.876, 15.506], [4.797, 8.737, 12.842], [0.883, 8.741, 14.636], [10.193, 3.779, 11.256], [0.81, 4.985, 14.652], [2.716, 2.24, 13.505], [5.65, 8.175, 19.908], [2.043, 0.644, 20.442], [5.776, 5.023, 16.242], [7.362, 7.494, 15.97], [6.46, 4.062, 14.009], [7.187, 2.871, 17.916]]}, "notes_on_the_results": {"known_limit": "Where our DFT code holds a lanthanide's 4f shell in the core, it uses pslibrary's PAW files with an added f projector. That projector was set by agreement with VASP, so a repeat in VASP isn't wholly independent. "}, "run_times": ["melt and quench of 2 cells with the learned potential PET-MAD, 64 runs (161 atoms): 2,192 to 5,043 s each on 4 vCPUs (AMD EPYC, Intel Xeon).", "r²SCAN relaxation in our DFT code, 128 runs (161 atoms): 113 to 1,314 s each on 16 vCPUs (AMD EPYC, Intel Xeon).", "HSE06 single point in our DFT code, 4 runs (161 atoms): 537 to 1,134 s each on 16 vCPUs (AMD EPYC, Intel Xeon)."]}